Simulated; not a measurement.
{"formula": "AlCrO3", "space_group": "R-3", "property": "orbital make-up of the electronic states", "method": {"name": "r²SCAN+U (U = 1 eV on Cr), with Löwdin's projections of the states", "program": "our DFT code", "known_error": "In our tests on eleven compounds of Cr to Ni, VASP's U, which acts on other orbitals than our DFT code's, gave the d states 1 to 9 points more of the valence edge, in one made the lowest empty state another band's, and moved the d states' centre up by up to 0.4 eV and the anion's p down by up to 0.6 in the five where those were compared, while another choice of orbitals often changes a share by 10 to 60% of itself."}, "notes": ["Our DFT code projects the states on free atoms' orbitals, made orthogonal by Löwdin's method, and our own script averages over energy, so counts and shares are approximate.", "A shell's centre is the mean energy of the middle 80% of its filled states, over all its element's atoms, and its marks are the means around their 10% and 90% points. Its count includes its share of the bonds, so a formally empty shell has one too.", "What a shell has below the lowest energy that is counted, as in the 2s bands of N, O and F, is left out, so its count can be short.", "Energies are from the valence-band top, and states are counted down to −12 eV. A shell may have gaps between its marks, so its centre is a mean and needn't be a level. Weight in a distant band can pull a mark far out, and the centre too.", "The U lowers the filled states of the shell that it acts on and raises the empty ones, so these figures depend on its size.", "The shares of the highest filled and the lowest empty state are means over any states that are degenerate with them. Those within 0.3 eV can differ, since a flatter band nearby can outweigh that state.", "The rest of the states lies in shells that aren't named, such as most elements' outer s, or in no orbital, as between the atoms. Most metals' empty p shells aren't projected on, so their neighbours' counts and shares take in part of that weight.", "The remaining notes are on the crystal's structure and ground state.", "In our tests on oxides, the gap in r²SCAN with a U missed measured ones by 0.5 eV on average, and was about as often too wide as too narrow.", "r²SCAN+U can choose the wrong magnetic order, or give one to a crystal that really has none."], "structure": {"cell": {"a": 4.856, "c": 13.397}, "sites": [["Cr", "6c", 0, 0, 0.1521], ["Al", "6c", 0, 0, 0.351], ["O", "18f", 0.0102, 0.3104, 0.2533]], "relaxed_in": "r²SCAN+U (U = 1 eV on Cr)", "starting_structure": "a guess, made by putting other elements into a known structure and scaling its cell"}, "values": {"filled_shells": {"Cr 3d": {"electrons_per_atom": 4.1, "centre_eV": -1.97, "lower_mark_eV": -5.5, "upper_mark_eV": -0.1}, "Al 3p": {"electrons_per_atom": 0.6, "centre_eV": -4.6, "lower_mark_eV": -6.1, "upper_mark_eV": -1.7}, "O 2p": {"electrons_per_atom": 5.1, "centre_eV": -3.44, "lower_mark_eV": -6.1, "upper_mark_eV": -1.3}}, "shares_within_0.3_eV_of_the_valence_band_top_percent": {"Cr 3d": 62, "O 2p": 35, "Al 3p": 1, "the rest": 3}, "shares_within_0.3_eV_of_the_conduction_band_bottom_percent": {"Cr 3d": 71, "O 2p": 20, "Al 3p": 1, "the rest": 8}, "shares_of_the_highest_filled_state_percent": {"Cr 3d": 56, "O 2p": 40, "Al 3p": 1, "the rest": 3}, "shares_of_the_lowest_empty_state_percent": {"Cr 3d": 73, "O 2p": 17, "Al 3p": 1, "the rest": 10}}, "ground_state": {"method": "r²SCAN+U", "program": "our DFT code", "energy_above_hull_meV_per_atom": 12, "magnetic_order": "antiferromagnetic"}, "run_times": {"this_property": ["Our DFT code, r²SCAN+U single point with density of states (20 atoms, 6×6×6 k-mesh, 13×13×13 k-mesh for the density of states, spin-polarised): 34 s on 16 vCPUs (AMD EPYC)."]}}